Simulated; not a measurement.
{"formula": "K2CuCl4·2H2O", "space_group": "P4_2/mnm", "property": "Bader charges", "method": {"name": "r²SCAN+U (U = 3 eV on Cu), with Bader's analysis of the density", "program": "our DFT code", "known_error": "In our tests on over 100 crystals, our DFT code's and VASP's mean charges of an element differed by 0.01 e in the median, and by about 0.3 e at most, in perchlorates, where our DFT code's match a calculation with all the electrons."}, "notes": ["Sites are numbered by element in the order of the structure's list, and are given only where an element's atoms differ by 0.05 e or more.", "A Bader charge is not an oxidation state: in a salt it's usually smaller, and in an alloy it also counts how the atoms share the space.", "Our own script averages the atoms' charges, and gives any maximum of the density on a bond between two like atoms of a non-metal or metalloid to those atoms.", "The remaining notes are on the crystal's structure and ground state.", "In our tests on five chlorides and bromides, the gap in r²SCAN with a U was up to 1.5 eV too narrow.", "r²SCAN+U can choose the wrong magnetic order, or give one to a crystal that really has none."], "caution": "The crystal's structure or ground state is in some doubt; see the notes after the results.", "values": {"mean_charges_e": {"K": 0.87, "Cu": 1.19, "O": -1.24, "H": 0.62, "Cl": -0.74}, "charges_of_unlike_sites_e": {"Cl1": -0.69, "Cl2": -0.78}, "mean_basin_volumes_Å3": {"K": 21.1, "Cu": 10.4, "O": 16.7, "H": 1.9, "Cl": 31.0}}, "structure": {"cell": {"a": 7.428, "c": 7.885}, "sites": [["K", "4d", 0, 0.5, 0.25], ["Cu", "2a", 0, 0, 0], ["O", "4e", 0, 0, 0.2477], ["H", "8j", 0.0758, 0.0758, 0.3205], ["Cl", "4f", 0.217, 0.217, 0], ["Cl", "4g", 0.2757, 0.7243, 0]], "relaxed_in": "r²SCAN+U (U = 3 eV on Cu)", "starting_structure": "a measured one from the Crystallography Open Database"}, "ground_state": {"method": "r²SCAN+U", "program": "our DFT code", "energy_above_hull_meV_per_atom": 2, "magnetic_order": "ferromagnetic", "kind_of_order_is_decided_in_this_method": false}, "notes_on_the_results": {"notes": ["The remaining notes are on the crystal's structure and ground state.", "The magnetic order is undecided, since the lowest states are too close to rank with confidence.", "The gap depends on the order: in r²SCAN+U and on the same k-points, another state, with opposed spins and no net moment, has a gap that is 0.10 eV wider."]}, "run_times": {"this_property": ["Our DFT code, r²SCAN+U single point with Bader charges (26 atoms, 128 k-points, spin-polarised): 40 s on 16 vCPUs (AMD EPYC)."]}}